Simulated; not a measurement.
{"formula": "Y2Pd2Bi", "space_group": "P4/mbm", "property": "plasma frequency and Fermi velocity", "method": {"name": "r²SCAN", "program": "The DFT code and BoltzTraP2 26.3.1", "known_error": "In our tests on 28 metals, its plasma frequencies missed the measured ones by 13% in the median and were mostly too high, most of all in the magnets Fe and FeSn, at 1.7 and 2.6 times the measured."}, "notes": ["BoltzTraP2 interpolated the bands from 1530 irreducible k-points. The sums over the Fermi surface are at 300 K, without spin–orbit coupling. The plasma frequency is Drude's, unscreened. All electrons are taken to have one mean free path λ, which isn't calculated. Correlations that make electrons heavier are left out."], "values": {"plasma_frequency_eV": 4.45, "rms_fermi_velocity_1e5_m_per_s": 5.36, "resistivity_times_mean_free_path_1e-16_ohm_m2": 14.9, "lowest_plasma_frequency_eV": 3.33, "highest_plasma_frequency_eV": 6.1, "resistivity_times_mean_free_path_along_best_axis_1e-16_ohm_m2": 9.08, "resistivity_times_mean_free_path_along_worst_axis_1e-16_ohm_m2": 22.0}, "structure": {"cell": {"a": 7.838, "c": 3.697}, "sites": [["Y", "4g", 0.1713, 0.6713, 0], ["Pd", "4h", 0.376, 0.876, 0.5], ["Bi", "2b", 0, 0, 0.5]], "relaxed_in": "r²SCAN", "starting_structure": "a calculated one from the Alexandria database"}, "ground_state": {"method": "r²SCAN", "program": "dft", "energy_above_hull_meV_per_atom": 82, "magnetic_order": "none"}, "notes_on_the_results": {"notes": ["The plasma frequency is 3.33 eV in the ab plane and 6.10 along c, with a root mean square of 4.45. On their own k-mesh, these sums have 0.60 states per eV and atom at the Fermi level.", "The resistivity times λ is 22.0 × 10⁻¹⁶ Ω m² in the ab plane and 9.08 along c, with a harmonic mean of 14.9."]}, "run_times": {"this_property": ["r²SCAN single point with band energies (10 atoms, 192 k-points, bands at 48 k-points): 18 s on 4 vCPUs (AMD EPYC).", "r²SCAN single point with band energies, 9 runs (10 atoms, 192 k-points): from 9 s (bands at 100 k-points) to 20 s (bands at 320 k-points) on 16 vCPUs (AMD EPYC), summing to 2.4 min.", "BoltzTraP2, band interpolation and Boltzmann transport, 5 runs (10 atoms, 8 bands): from 5 s (48 irreducible k-points) to 30 s (1,530 irreducible k-points) on 4 vCPUs (Intel Xeon), summing to 59 s.", "Together these used 43 vCPU-minutes."]}}